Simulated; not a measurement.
{"formula": "ZnAl3", "space_group": "Cmmm", "property": "optical response and colour of a metal", "method": {"name": "r²SCAN", "program": "dft", "known_error": "In our tests on 21 metals, its reflectance near 633 nm missed the measured one by 4 percentage points in the median, but by 19 to 28 in copper, TiN and AuAl₂, and in an earlier test by 38 in VN."}, "notes": ["The spectrum is that of independent particles, without local fields or spin–orbit coupling. The free electrons' damping isn't calculated, but taken as 0.1 eV. The transitions between bands are smeared by 0.1 eV, and their lifetimes, which would smooth peaks and dips, are left out.", "A reflectance is a flat surface's at normal incidence, and the colour is that of its mirror reflection in daylight. They and ε are means over polarisations. The film is free-standing and has that mean ε, and the sunlight is AM1.5G. The sphere is far smaller than the wavelength, and a value for a range is a mean over photon energy. The dip is the lowest clear local minimum from 390 to 750 nm, and its place is only rough.", "The lowest plasmon is taken as the first energy at which ε₁ rises through zero with an ε₂ under 2, or under 5 if that zero is sharp. The strongest peak of energy loss can lie far higher. Over 8 eV ε₁ often grazes zero, so the plasmon can be many eV wide, and another zero could have counted. Its energy hasn't been tested against measurement."], "caution": "The crystal's structure or ground state is in some doubt; see the notes after the results.", "structure": {"cell": {"a": 5.604, "b": 7.879, "c": 2.832}, "sites": [["Zn", "2a", 0, 0, 0], ["Al", "2b", 0.5, 0, 0], ["Al", "4f", 0.25, 0.25, 0.5]], "relaxed_in": "r²SCAN", "starting_structure": "a calculated one from the Alexandria database"}, "values": {"unscreened_plasma_energy_of_free_electrons_eV": 10.55, "least_unscreened_plasma_energy_over_polarisations_eV": 10.47, "polarisation_of_plasmon_and_onset": "none, as they are those of the mean ε", "lowest_plasmon_eV": 15.61, "interband_onset_eV": null, "reflectance_percent": {"450 nm": 88, "550 nm": 87, "633 nm": 83, "650 nm": 82}, "permittivity_at_633_nm": {"ε1": -43, "ε2": 39}, "dip_in_reflectance": {"wavelength_nm": 700, "reflectance_percent": 80}, "interband_ε2": {"0.5 eV": 281, "0.75 eV": 108, "1 eV": 43, "1.25 eV": 24, "1.5 eV": 20, "2 eV": 35, "3 eV": 8.5, "5 eV": 1.4}, "plasmonic_quality_−ε1/ε2_at_633_nm": 1.1, "colour_CIELAB": {"L*": 94, "a*": -1, "b*": -1, "C*": 2}, "sunlight_absorbed_by_an_opaque_piece_percent": 11, "daylight_through_a_10_nm_film_percent": 7, "width_of_hyperbolic_range_eV": 0.0, "absorption_of_a_small_sphere_in_water_um2_per_um3": {"400 to 700 nm": 3.4, "700 to 1350 nm": 1.0}, "mean_interband_ε2_from_800_to_2500_nm": 74}, "ground_state": {"method": "r²SCAN", "program": "dft", "energy_above_hull_meV_per_atom": 29, "magnetic_order": "none"}, "notes_on_the_results": {"notes": ["The free electrons' plasma energy is 10.55 eV (10.6 along a, 10.6 along b and 10.5 along c). With the transitions between bands, the lowest plasmon lies at 15.61 eV, where the mean ε₁ rises through zero and ε₂, with the free electrons' part, is 0.20.", "Up to 8 eV, the mean ε₂ of the transitions between bands has local peaks of 333 at 0.4 eV and 39 at 1.9 eV. It is already over 1 at 0.3 eV, the lowest energy that is looked at, so no onset is given. A clear window, in which it stays under 1 just above the plasmon, is looked for only where the plasmon lies under 5 eV.", "At 633 nm, depending on the polarisation, it reflects 84% along a, 80% along b and 85% along c, a contrast of 4 points by the unrounded values.", "The absorption of a small sphere of it in water has no strong, clear peak between 0.5 and 5 eV, but rises to 26 μm² per μm³ by 5 eV. The sphere's plasmon needs ε₁ near −3.5 and a small ε₂.", "The remaining notes are on the crystal's structure and ground state.", "Another structure of this formula, one from Alexandria in space group R-3m, lies 10 meV per atom below the crystal."]}, "run_times": {"this_property": ["r²SCAN single point with independent-particle optics (4 atoms, 960 k-points, 480-point k-mesh for the optics, 33 bands, k·p interpolation between the k-points): 44 s on 4 vCPUs (Intel Xeon)."]}}